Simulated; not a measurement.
{"film": "PtSi", "face": "PtSi(011)", "precursor": "PtCl2(CO)2", "co_reactants": ["Si2Cl6", "H2"], "about": "A calculated cycle of thermal atomic layer deposition (ALD), in growth on one face of the film itself, so it says nothing of nucleation on another material. Its values are calculated, and use a measurement only where they say so. The precursor and the process may never have been tried, and volatility wasn't calculated. * marks an adsorbed species, (g) a gas and (s) a solid. Formulas show which atoms are joined, and no multiple bonds.", "caveat": "In rev-vdW-DF2's tests of this slab with Cl, CO and an adatom, a finer k-mesh than the energies' moved an energy of adsorption by up to 0.02 eV (1.4%), and more held layers by 0.11 eV (9.7%), where the percentages are of those energies' mean size.", "series": ["Thermal ALD on PtSi(011) with Si2Cl6 and then H2, in which the metal's precursor changes", "Thermal ALD on PtSi(011) from PtCl2(CO)2, in which the co-reactant changes", "Thermal ALD from PtCl2(CO)2 and Si2Cl6 and then H2, in which the film or its face changes"], "conditions": "PtCl2(CO)2 at 10 Pa for 2 s, then Si2Cl6 at 100 Pa for 10 s, then H2 at 100 Pa for 10 s, each followed by 5 s in vacuum.", "method": {"slab": "The slab was cut from the crystal at rev-vdW-DF2's lattice (a = 5.657, b = 3.626, c = 5.967 Å), and is 8.2 Å thick, with its lowest 50% of atoms held and Si outermost. In rev-vdW-DF2 it had the lowest surface energy of 37 endings of 9 low-index faces that aren't polar, each in its smallest cell, at chemical potentials midway between those of the film's equilibria with its two neighbouring solids.", "dft": "Plane-wave PAW DFT in our DFT code. Each adsorbed fragment and each step was calculated alone on a slab about 11 to 14 Å wide. Learned potentials proposed poses and paths, and rev-vdW-DF2 gave the structures and the adsorbates' harmonic vibrations. r²SCAN+rVV10, optB88-vdW and RPBE are single points on those. optB88-vdW is close kin to rev-vdW-DF2, so their agreement shows little. RPBE has no dispersion, and can leave a molecule unbound on those structures, which acts as a false barrier to its landing, so its kinetics means little for bulky precursors.", "network": "The steps were listed by rule: the loss of each ligand, the scissions of small fragments, chosen transfers of H and of ligands, and the ways to volatile products. A step outside that list may be faster. A metal complex or silane that any of our cycles doses is taken only in the pose in which it lands, even where a step makes it on the face. Some have a form that is lower by 0.2 to about 2 eV, so such a step can be far too slow. No step here joins C* to C2*, which can matter. ", "rates": "Harmonic transition-state theory, on the adsorbates' own modes less a saddle's lowest, with those under 50 cm⁻¹ raised to that, and ideal gases with their full entropy. There's no tunnelling, and equivalent paths count once. Diffusion and a molecule's landing in its adsorbed state are assumed to have no barrier. An atom joins or leaves a solid, with no barrier, as a bare adatom. On a flat face a lone one usually lies well above the solid, so the last ligand may leave more easily at a real step or island. A metal atom can also do so with one of the face's O, as at a kink, and in a further run with one halogen. Either can give etching, which may or may not be real. Where DFT's layers of a compound film's own elements, or of Al or Zn, gather into islands, atoms also pass straight between those and the solids, which can speed etching as well as growth, though a step's values are a lone adatom's. Other atoms first have to leave theirs.", "simulation": "Our own mean-field rate equations, with 15 sites a nm² and nothing fitted to measurements, ran from the clean face for up to 100 cycles. Residues can go on building up for thousands, so even a growth that isn't marked as still changing may later fall, or stop. By-products never return, one with a metal, Si or B but no C or H leaves no faster than its vapour pressure in that functional allows (where it isn't also a reactant, and the calculated solids and 100 Pa of O2 can make it up; RPBE's is often many powers of ten above the others', and can give false etching), and the face keeps its structure. In a cycle, residues stay on top and block the face, and a solid that their chemical potentials favour is only noted. The precursor was also run by itself, on the steps that all its cycles on this face share, and once more with its metal's carbides, nitrides, oxides and phosphides free to grow and one atomic layer of the film within reach. Any carbon of its own can also become graphite, with no barrier, in a third such run, and in no other. In those three its own O, and its N except on a nitride, are crowded as its other fragments are. No other solid has a surface of its own, so the model can miss the growth of an oxide that ends a real window. The cycles ended sooner only where they repeated exactly, or were very slow to integrate. Any others are marked as still changing if their deposit varied by over 5% plus 0.005 atoms a nm² in the last 30, unless they swing. A swing's mean can depend on the time steps. The metal and each calculated compound of the film's two elements can grow, with no barrier to nucleation or to mixing, though a bare metal atom reaches a compound only through its pure solid, and one atomic layer of the earlier film can react in each cycle, or in the whole of a reactant's run by itself. Many windows rest on that depth. Pt2Si3 is left out, as it's unstable to PtSi and Si at 300 °C in all four functionals. Si or B that nothing takes up stays adsorbed, so its dose limits itself by assumption. Bare foreign adatoms that are under 1e-20 a site name no solid, unless the face also holds islands of them, or bare carbon chains. A gas whose solids weren't calculated is assumed to have another halide's vapour pressure: PtCl2 takes PtI2's. In rev-vdW-DF2 at 300 °C, 37 pairs of one metal's like chlorides, bromides and iodides, of which at least one was under 100 Pa, differed by a mean 0.8 powers of ten (6% of the free energy of vaporisation), and Mo's and Rh's fluorides by up to 4.", "crowding": "A fragment's binding weakens as in DFT's layers of it, or of one with the same two or more atoms other than H, and steeply beyond the densest, which a small cell can make too sharp for a large ligand. Any other, and NH3, is raised by the layer's spreading pressure times its van der Waals footprint, and if it's volatile by at most its binding. Any attraction in DFT's layers is left out, unless single atoms gather into islands. A gas with a calculated vapour pressure counts as volatile above 1e-4 Pa, a sharp switch that can itself start or stop the growth. Only this cycle's own layers lend their curves, so another cycle on this face may crowd the same fragment differently. A molecule that may lie on top of the layer takes almost no room, so one that evaporates slowly can pile up past a layer. A metal complex's saddle is raised as its reactants are, and any other by the mean of its two sides. There are no hydrogen bonds between unlike species, so NH3 and H2O are hindered too much. In 5678 of our rev-vdW-DF2 calculations of a fragment or a saddle in a layer of another, made after this rule was chosen, the mean rise was 0.52 eV, and 0.80 eV by this rule, whose mean error was 0.50 eV (77% of the rises' mean size). 40% of those layers were of O, CO, Cl or F, and 75% on pure metals. A full layer can jam, since a step's products need their whole size in it, which can give a false lack of growth. Growth can be very sensitive to those sizes: making one residue 7% smaller cut one cycle's a hundredfold, and giving fragments that differ only in H their own sizes, in place of one, moved some onsets by over 200 K, in several functionals alike. The model also assumes that H crowds only H, that bare metal atoms crowd only each other, that a co-reactant's own O, N, halogen, Si, B, Al or Zn species crowd only each other (but for O beside a halide or oxide precursor), and that all the rest crowd each other. In DFT's layers those groups do crowd each other. The assumption stands in for a real layer's defects and for reactions on top of it, so the groups' amounts can add up to more than a real face holds. One further run has a single group."}, "checks_against_measurements": ["This model missed our pass mark against published processes (70% of each outcome right, and temperatures within 50 K, better than guessing their median and 75% in order). So did an earlier version, whose cases guided its changes. It ran at its own doses, on flat faces, and is fitted to no case, but wasn't built blind to any. Growth counted, self-limited or not, at any temperature that the paper tried, unless one foreign solid stayed favoured. The figures are rev-vdW-DF2's. Its new cases are too few for a pass. Of 6 processes that grew the metal, it grew it in 3, but all of those are just old cases with one more dose. In 6 that grew an oxide or a nitride, it grew no metal, but nothing else either. For 7 precursors, its temperatures of decomposition were a mean 219 K from the published ones (42% of the absolute temperature; +162 K with its sign), or 120 K (23%; +40 K) if their carbon can become graphite, against 85 K for guessing their median. Many of the published ones are only upper bounds, and one is disputed. On the old cases, which are no test of the changes, it grew the metal in 19 of the 24 that did (RPBE in 4, and rev-vdW-DF2 in 2 if every adsorbate crowds every other), and wrongly in 3 of the 11 that didn't. It was off by 78 K (16%; +58 K) in 18 lowest reported temperatures of growth, against 47 K for guessing, and by 267 K (50%; +255 K) in 8 of decomposition, or 126 K (24%; +37 K) with graphite, against 86 K. Temperatures outside 50 to 650 °C count as those ends, and without graphite 9 of the 15 precursors didn't decompose below 650 °C. Most of the processes that grew the metal burn the ligands of Ru, Rh or Ir, and none confirms the model's growth from a chloride, or of a silicide or an aluminide.", "Against the tabulated enthalpies of 26 whole reactions of 12 precursors (halides, carbonyls and RuO₄), for each molecule of precursor, the mean absolute error was 1.57 eV (47% of the mean size) in rev-vdW-DF2, 1.59 (47%) in r²SCAN+rVV10, 1.94 (57%) in optB88-vdW and 1.76 (52%) in RPBE. Every one was too far uphill in every method, so the methods' spread doesn't show this error. VASP repeated three of them in all but RPBE, and was a further 0.05 to 0.36 eV uphill (2% to 13% of the error). In rev-vdW-DF2, 93 differences between them of over 0.3 eV (5.1 on average) were 15% off, and 95% had the right sign. So rev-vdW-DF2 missed our pass mark (0.5 eV and 15%). For 3 that burn two precursors' ligands, the mean absolute error was 5.53 eV (8.9% of the mean size) in rev-vdW-DF2, 4.46 (7.1%) in r²SCAN+rVV10, 5.67 (9.1%) in optB88-vdW and 4.88 (7.8%) in RPBE. So rev-vdW-DF2 missed our pass mark (the same).", "Against 15 barriers of small molecules on Ru, Rh, Ir and NiAl, derived from measurements (three are those of functionals that match molecular beams, one of them RPBE), the mean absolute error was 0.41 eV (46% of the mean size) in rev-vdW-DF2, 0.50 (55%) in r²SCAN+rVV10, 0.35 (39%) in optB88-vdW and 0.16 (18%) in RPBE. On average rev-vdW-DF2 put the 7 from the gas 0.56 eV (77%) too low, the 5 splittings on the surface 0.29 eV (31%) too low and the 3 recombinations 0.28 eV (22%) too high. In rev-vdW-DF2, 29 differences between them of over 0.2 eV (0.87 on average) were 58% off, and 86% had the right sign. So rev-vdW-DF2 missed our pass mark (0.2 eV and 25%, with differences under 50% off and 85% right in sign). RPBE met it. Trends between faces are barely tested. No measured case had a halogen, a precursor or a large ligand, or was on Mo or a silicide.", "Against 9 binding energies of H, O and small molecules on Ru, Rh and Ir, derived from measurements, the mean absolute error was 0.33 eV (29% of the mean size) in rev-vdW-DF2, 0.49 (43%) in r²SCAN+rVV10, 0.33 (29%) in optB88-vdW and 0.29 (25%) in RPBE. In rev-vdW-DF2, all of them were too strong. RPBE's error is mostly that of NH₃ and two alkanes, which it binds too weakly or not at all. In rev-vdW-DF2, 7 differences between them of over 0.2 eV (0.61 on average) were 25% off, and 100% had the right sign. So rev-vdW-DF2 missed our pass mark (0.2 eV and 25%, with differences under 50% off and 85% right in sign). Trends between faces are barely tested. No measured case had a halogen, a precursor or a large ligand, or was on Mo or a compound."], "this_network": {"fragments": 61, "steps": {"with a saddle": 90, "with no saddle on their lowest proposed path": 4, "with an estimated top": 3, "dropped, since a fragment of theirs falls apart by itself": 2}, "layers": 16}, "how_steps_are_given": "Each functional's list is the reaction energy and the barrier (electronic, in eV), and log10 of the rate constant per second at 200, 300 and 400 °C. All are for the bare face, and count from reactants that lie apart, so crowding changes them. A rate is the constant times each reactant's coverage, and a landing's is for one site at its dose's pressure. The bonds and the prefactor are rev-vdW-DF2's, and the prefactor goes with the electronic barrier at 300 °C. The lists of fastest steps rank only scissions, chosen transfers and desorption, and not additions or most other reverse steps, which may be faster.", "cycle": {"simulation": "rev-vdW-DF2's at 350 °C", "outcome": "self-limited growth, off the film's composition", "its last cycle's balance for each Pt atom, to two figures, without traces but with side reactions, which an endless supply of gas can make huge": "PtCl2(CO)2(g) + 3.2 Si2Cl6(g) + 0.72 H2(g) → 0.015 Pt6Si5(s) + 0.45 Pt2Si(s) + 4 SiCl4(g) + 0.5 SiHCl3(g) + 1.4 SiCl2(g) + 2 CO(g) + 0.94 HCl(g)", "route": "One closed route along that cycle's net flows, for one unit of Pt2Si. Others run beside it, so its net reaction needn't be the balance. On balance this route takes up no H2.", "net": {"reaction": "2 PtCl2(CO)2(g) + 4 Si2Cl6(g) → Pt2Si(s) + 7 SiCl4(g) + 4 CO(g)", "electronic energy, and free energy at 200, 300 and 400 °C with each gas at 1 bar, in eV": {"rev-vdW-DF2": [-3.08, -6.22, -6.8, -7.36], "r²SCAN+rVV10": [-3.67, -6.81, -7.39, -7.95], "optB88-vdW": [-2.94, -6.08, -6.66, -7.22], "RPBE": [-2.85, -5.99, -6.57, -7.13]}, "agreement": "The functionals agree on the sign at 300 °C, where they differ by up to 0.82 eV, or 12% of its mean size.", "by_other_methods": {"about": "Enthalpy at 298 K, partly from measurement. The gases and the solid's free atoms are in each method, in Gaussians, with rev-vdW-DF2's vibrations. The atoms condense by their elements' measured enthalpies of sublimation (CRC Handbook, 2000), and a compound forms from its elements in rev-vdW-DF2. It has no spin–orbit coupling, whose lowering of a heavy atom would put deposition further downhill. No rate or simulation uses it. Against the tabulated enthalpies of 12 reductions of gaseous halides and oxides by H₂, the mean absolute error was 0.46 eV (20% of the mean size) in ωB97M-V, 0.55 (23%) in ωB97M(2) and 0.35 (15%) in CCSD(T). So ωB97M-V missed our pass mark (0.5 eV and 15%). On the 26 reactions by which the slabs' methods were checked, the mean absolute error was 0.72 eV (21% of the mean size) in ωB97M-V, 0.85 (25%) in ωB97M(2) and 0.32 (9.4%) in CCSD(T). On the 3 that burn ligands, the mean absolute error was 1.68 eV (2.7% of the mean size) in ωB97M-V, 1.68 (2.7%) in ωB97M(2) and 0.32 (2.1%) in CCSD(T) (on the 1 that gave a value). No scored case had Rh or Ir.", "enthalpy_at_25_°C_eV": {"CCSD(T)": -5.48, "ωB97M-V": -6.12, "ωB97M(2)": -5.11}}}, "doses": [{"dose": "PtCl2(CO)2", "sum": "2 PtCl2(CO)2(g) → 2 Pt* + 4 CO(g) + 4 Cl*", "steps": [{"step": "PtCl2(CO)2(g) → PtCl2(CO)2*", "times": "2", "rev-vdW-DF2": [-1.77, 0.0, 3.7, 3.6, 3.6], "r²SCAN+rVV10": [-2.07, 0.0, 3.7, 3.6, 3.6], "optB88-vdW": [-1.81, 0.0, 3.7, 3.6, 3.6], "RPBE": [-0.18, 0.0, 1.0, 0.9, 0.8]}, {"step": "PtCl2(CO)2* → Pt(CO)2* + 2 Cl*, with no saddle by assumption", "times": "2", "note": "Many starts of PtCl2(CO)2* fell apart as they relaxed on the learned potential PET-MAD, so the simulation lets it split and rejoin with no saddle, beside any path that has one. DFT didn't test that.", "reaction_energy_eV": {"rev-vdW-DF2": -2.69, "r²SCAN+rVV10": -3.08, "optB88-vdW": -2.63, "RPBE": -3.33}}, {"step": "Pt(CO)2* → Pt(CO)* + CO*", "times": "2", "rev-vdW-DF2": [0.31, 0.62, 5.8, 6.9, 7.7], "r²SCAN+rVV10": [0.28, 0.75, 4.4, 5.8, 6.7], "optB88-vdW": [0.3, 0.6, 6.0, 7.1, 7.9], "RPBE": [0.2, 0.75, 4.4, 5.8, 6.7], "bonds_at_the_saddle": "Pt–C 2.75 Å", "log10_prefactor": 12.4}, {"step": "Pt(CO)* → Pt* + CO*", "times": "2", "rev-vdW-DF2": [1.42, 1.52, -3.3, -0.5, 1.4], "r²SCAN+rVV10": [1.51, 1.63, -4.5, -1.5, 0.6], "optB88-vdW": [1.4, 1.51, -3.3, -0.5, 1.4], "RPBE": [1.72, 1.84, -6.7, -3.4, -1.0], "bonds_at_the_saddle": "Pt–C 2.82 Å", "log10_prefactor": 12.8}, {"step": "CO* → CO(g)", "times": "4", "rev-vdW-DF2": [0.64, 0.64, 9.2, 10.2, 10.9], "r²SCAN+rVV10": [0.78, 0.78, 7.7, 9.0, 9.9], "optB88-vdW": [0.61, 0.61, 9.5, 10.5, 11.1], "RPBE": [0.34, 0.34, 12.4, 12.8, 13.1], "log10_prefactor": 15.9}]}, {"dose": "Si2Cl6", "sum": "2 Pt* + 4 Si2Cl6(g) + 4 Cl* → Pt2Si(s) + 7 SiCl4(g)", "steps": [{"step": "Si2Cl6(g) → Si2Cl6*", "times": "4", "rev-vdW-DF2": [-0.51, 0.0, 4.7, 4.7, 4.4], "r²SCAN+rVV10": [-0.57, 0.0, 4.7, 4.7, 4.6], "optB88-vdW": [-0.67, 0.0, 4.7, 4.7, 4.6], "RPBE": [0.34, 0.34, -3.5, -2.6, -2.0]}, {"step": "Si2Cl6* → 2 SiCl3*", "times": "4", "note": "Its top is the highest of several saddles.", "rev-vdW-DF2": [-1.73, 0.45, 7.7, 8.5, 9.1], "r²SCAN+rVV10": [-2.02, 0.43, 8.0, 8.7, 9.3], "optB88-vdW": [-1.68, 0.51, 7.0, 8.0, 8.6], "RPBE": [-1.48, 0.94, 2.5, 4.2, 5.4], "bonds_at_the_saddle": "Si–Si 2.40 Å", "log10_prefactor": 12.5}, {"step": "SiCl3* → SiCl2* + Cl*", "rev-vdW-DF2": [-0.36, 0.37, 8.9, 9.5, 10.0], "r²SCAN+rVV10": [-0.33, 0.48, 7.6, 8.5, 9.1], "optB88-vdW": [-0.31, 0.41, 8.4, 9.1, 9.6], "RPBE": [-0.18, 0.7, 5.3, 6.6, 7.5], "bonds_at_the_saddle": "Si–Cl 2.69 Å", "log10_prefactor": 12.8}, {"step": "SiCl2* → SiCl* + Cl*", "rev-vdW-DF2": [-0.47, 0.37, 9.0, 9.7, 10.1], "r²SCAN+rVV10": [-0.6, 0.35, 9.1, 9.8, 10.2], "optB88-vdW": [-0.43, 0.42, 8.5, 9.2, 9.8], "RPBE": [-0.52, 0.47, 7.9, 8.7, 9.3], "bonds_at_the_saddle": "Si–Cl 3.04 Å", "log10_prefactor": 12.9}, {"step": "SiCl* → Cl* + Si*", "rev-vdW-DF2": [-0.25, 0.35, 8.9, 9.5, 10.0], "r²SCAN+rVV10": [-0.47, 0.43, 8.0, 8.8, 9.3], "optB88-vdW": [-0.22, 0.36, 8.8, 9.4, 9.9], "RPBE": [-0.34, 0.45, 7.8, 8.6, 9.2], "bonds_at_the_saddle": "Si–Cl 2.35 Å", "log10_prefactor": 12.6}, {"step": "SiCl3* + Cl* → SiCl4*", "times": "7", "rev-vdW-DF2": [1.49, 2.01, -8.9, -5.1, -2.5], "r²SCAN+rVV10": [1.73, 2.28, -11.8, -7.5, -4.5], "optB88-vdW": [1.45, 1.99, -8.7, -5.0, -2.4], "RPBE": [1.35, 2.14, -10.2, -6.2, -3.4], "bonds_at_the_saddle": "Si–Cl 2.13 Å", "log10_prefactor": 12.6}, {"step": "SiCl4* → SiCl4(g)", "times": "7", "rev-vdW-DF2": [0.39, 0.39, 12.2, 12.7, 13.0], "r²SCAN+rVV10": [0.44, 0.44, 11.6, 12.2, 12.6], "optB88-vdW": [0.51, 0.51, 10.9, 11.6, 12.1], "RPBE": [-0.24, 0.0, 13.0, 13.1, 13.1], "log10_prefactor": 16.1}, {"step": "Pt* → Pt(s)", "times": "2", "reaction_energy_eV": {"rev-vdW-DF2": -0.51, "r²SCAN+rVV10": -0.51, "optB88-vdW": -0.49, "RPBE": -0.42}}, {"step": "Pt(s) + Si* → PtSi(s)", "times": "2", "reaction_energy_eV": {"rev-vdW-DF2": -1.54, "r²SCAN+rVV10": -1.6, "optB88-vdW": -1.52, "RPBE": -1.53}}, {"step": "2 PtSi(s) → Pt2Si(s) + Si*", "reaction_energy_eV": {"rev-vdW-DF2": 0.81, "r²SCAN+rVV10": 0.72, "optB88-vdW": 0.77, "RPBE": 0.7}}]}]}, "competing_reactions": {"fastest_steps_of_each_reactant_and_ligand": {"PtCl2(CO)2*": [{"step": "PtCl2(CO)2* → PtCl(CO)2* + Cl*", "note": "Its lowest proposed path had no saddle. Any further barrier is the height of a pose on that path over the lowest one.", "rev-vdW-DF2": [-1.25, 0.0, 13.0, 13.1, 13.1], "r²SCAN+rVV10": [-1.48, 0.0, 13.0, 13.1, 13.1], "optB88-vdW": [-1.25, 0.0, 13.0, 13.1, 13.1], "RPBE": [-1.7, 0.0, 13.0, 13.1, 13.1], "log10_prefactor": 13.1}, {"step": "PtCl2(CO)2* → Pt(CO)2* + 2 Cl*, with no saddle by assumption", "values": "as above"}, {"step": "PtCl2(CO)2* → PtCl2(CO)* + CO*", "note": "Its top isn't a converged saddle, but is held where a learned potential's was.", "rev-vdW-DF2": [-0.44, 11.3, 11.6, 11.8], "r²SCAN+rVV10": [-0.62, 0.07, 12.2, 12.3, 12.4], "optB88-vdW": [-0.46, 0.09, 11.9, 12.1, 12.2], "RPBE": [-1.12, 0.0, 13.0, 13.1, 13.1], "log10_prefactor": 12.9}, {"step": "PtCl2(CO)2* → PtCl2(CO)2(g)", "rev-vdW-DF2": [1.77, 1.77, -1.2, 1.9, 4.1], "r²SCAN+rVV10": [2.07, 2.07, -4.4, -0.7, 1.8], "optB88-vdW": [1.81, 1.81, -1.7, 1.5, 3.8], "RPBE": [0.18, 0.18, 13.0, 13.1, 13.1], "log10_prefactor": 17.4}], "Si2Cl6*": [{"step": "Si2Cl6* → Si2Cl6(g)", "rev-vdW-DF2": [0.51, 0.51, 12.1, 12.9, 13.1], "r²SCAN+rVV10": [0.57, 0.57, 11.5, 12.3, 12.9], "optB88-vdW": [0.67, 0.67, 10.4, 11.4, 12.1], "RPBE": [-0.34, 0.0, 13.0, 13.1, 13.1], "log10_prefactor": 17.3}, {"step": "Si2Cl6* → SiCl2SiCl3* + Cl*", "rev-vdW-DF2": [-1.53, 0.41, 8.0, 8.7, 9.3], "r²SCAN+rVV10": [-1.79, 0.38, 8.3, 9.0, 9.5], "optB88-vdW": [-1.5, 0.46, 7.5, 8.3, 8.9], "RPBE": [-1.31, 0.84, 3.4, 4.9, 6.0], "bonds_at_the_saddle": "Si–Cl 2.21 Å", "log10_prefactor": 12.3}, {"step": "Si2Cl6* → 2 SiCl3*", "values": "as above"}], "H2*": [{"step": "H2* → H2(g)", "rev-vdW-DF2": [0.05, 0.05, 11.8, 11.7, 11.6], "r²SCAN+rVV10": [0.05, 0.05, 11.8, 11.8, 11.7], "optB88-vdW": [0.07, 0.07, 11.6, 11.5, 11.5], "RPBE": [-0.01, 0.0, 12.4, 12.3, 12.1], "log10_prefactor": 12.2}, {"step": "H2* → 2 H*", "rev-vdW-DF2": [-1.23, 0.43, 6.1, 6.7, 7.1], "r²SCAN+rVV10": [-1.59, 0.31, 7.4, 7.8, 8.0], "optB88-vdW": [-1.2, 0.5, 5.3, 6.1, 6.6], "RPBE": [-1.2, 0.5, 5.4, 6.1, 6.6], "bonds_at_the_saddle": "H–H 0.98 Å", "log10_prefactor": 10.5}, {"step": "H2* + Cl* → HCl* + H*", "rev-vdW-DF2": [0.71, 1.12, -1.6, 0.4, 1.7], "r²SCAN+rVV10": [0.7, 1.09, -1.2, 0.6, 1.9], "optB88-vdW": [0.74, 1.23, -2.7, -0.6, 0.9], "RPBE": [0.74, 1.23, -2.6, -0.5, 0.9], "bonds_at_the_saddle": "H–H 1.11 Å, H–Cl 1.52 Å", "log10_prefactor": 10.2}], "CO*": [{"step": "CO* → CO(g)", "values": "as above"}, {"step": "CO* → C* + O*", "rev-vdW-DF2": [0.87, 2.24, -11.6, -7.5, -4.7], "r²SCAN+rVV10": [0.71, 2.41, -13.4, -9.0, -6.0], "optB88-vdW": [0.82, 2.19, -11.1, -7.1, -4.3], "RPBE": [1.08, 2.52, -14.6, -10.0, -6.7], "bonds_at_the_saddle": "C–O 2.20 Å", "log10_prefactor": 12.2}]}, "the_precursor_alone": {"about": "One dose and purge of the precursor on the clean face at 400 °C, in rev-vdW-DF2's simulation.", "gases_given_off_less_taken_up_per_nm2": {"CO(g)": 18, "PtCl2(CO)2(g)": -8.9, "SiCl4(g)": 3.1, "SiCl2(g)": 0.16, "Cl2(g)": 0.02}, "left_on_each_nm2": {"Pt*": 7.8, "Cl*": 5.1}, "one_of_its_routes": "PtCl2(CO)2(g) → Pt* + 2 CO(g) + 2 Cl*", "steps": [{"step": "PtCl2(CO)2(g) → PtCl2(CO)2*", "values": "as above"}, {"step": "PtCl2(CO)2* → Pt(CO)2* + 2 Cl*, with no saddle by assumption", "values": "as above"}, {"step": "Pt(CO)2* → Pt(CO)* + CO*", "values": "as above"}, {"step": "Pt(CO)* → Pt* + CO*", "values": "as above"}, {"step": "CO* → CO(g)", "times": "2", "values": "as above"}]}, "by_thermodynamics": {"about": "Each reactant's most favourable overall reaction by itself or with the film, whatever its rate, among the calculated solids and this network's gases, by rev-vdW-DF2's free energy at 300 °C.", "PtCl2(CO)2": {"reaction": "4 PtSi(s) + PtCl2(CO)2(g) → 5/2 Pt2Si(s) + SiO2(s) + 2 C(s) + 1/2 SiCl4(g)", "electronic energy, and free energy at 200, 300 and 400 °C with each gas at 1 bar, in eV": {"rev-vdW-DF2": [-7.6, -6.58, -6.39, -6.19], "r²SCAN+rVV10": [-8.56, -7.54, -7.35, -7.15], "optB88-vdW": [-7.96, -6.94, -6.74, -6.54], "RPBE": [-6.26, -5.24, -5.05, -4.85]}, "agreement": "The functionals agree on the sign at 300 °C, where they differ by up to 2.30 eV, or 36% of its mean size."}, "Si2Cl6": {"reaction": "Si2Cl6(g) → 1/2 Si(s) + 3/2 SiCl4(g)", "electronic energy, and free energy at 200, 300 and 400 °C with each gas at 1 bar, in eV": {"rev-vdW-DF2": [-0.11, -0.37, -0.41, -0.46], "r²SCAN+rVV10": [-0.16, -0.42, -0.46, -0.51], "optB88-vdW": [-0.07, -0.33, -0.38, -0.42], "RPBE": [-0.11, -0.38, -0.42, -0.47]}, "agreement": "The functionals agree on the sign at 300 °C, where they differ by up to 0.08 eV, or 19% of its mean size."}, "H2": "none"}, "decomposition_in_the_gas": {"method": "Single points in Gaussian bases in our DFT code, on PBE0-D3(BJ) structures, for the single steps that a search with the learned potential OrbMol-v2 found likeliest. Saddles have transition-state theory's rates, and bonds that break without one a ceiling, from rejoining at every collision. The rates are for 10 Pa of the vapour in 100 Pa of N2, and are forward ones alone, so less is lost where the products rejoin. Surfaces, chains and routes of several steps aren't counted, and can be far faster. Against 5 measured rates of silanes' and aluminium alkyls' eliminations at high pressure, the rates were off by a mean factor of 18.1 in ωB97M-V, 19.8 in PBE0-D3(BJ) and 86.0 in r²SCAN-D4. As free-energy barriers, in ωB97M-V, 8 differences between them of over 0.2 eV (0.68 on average) were 29% off, and 100% had the right sign. So ωB97M-V missed our pass mark (tenfold, with differences under 50% off and 85% right in sign). No transition metal's rate was checked, nor the slowing at low pressure. These rates aren't in the simulation.", "PtCl2(CO)2": {"fastest_at_400_°C": "PtCl2(CO)2 → PtCl2(CO) + CO", "log10 of a ceiling on the calculated channels' forward rate per second at 200, 300 and 400 °C": {"ωB97M-V": [-1.7, 0.8, 2.4], "PBE0-D3(BJ)": [-3.1, -0.3, 1.5], "r²SCAN-D4": [-3.8, -0.8, 1.1], "ωB97M(2)": [-2.8, 0.0, 1.8], "CCSD(T)": [-2.1, 0.5, 2.2]}}, "Si2Cl6": {"fastest_at_400_°C": "Si2Cl6 → SiCl4 + SiCl2", "log10 of the calculated channels' forward rate per second at 200, 300 and 400 °C": {"ωB97M-V": [-7.2, -3.5, -1.0], "PBE0-D3(BJ)": [-7.7, -3.9, -1.3], "r²SCAN-D4": [-7.7, -4.0, -1.3], "ωB97M(2)": [-8.3, -4.4, -1.7], "CCSD(T)": [-8.8, -4.8, -2.1]}}, "H2": {"fastest_at_400_°C": "H2 → 2 H", "log10 of a ceiling on the calculated channels' forward rate per second at 200, 300 and 400 °C": {"ωB97M-V": [-39.8, -31.6, -25.8], "PBE0-D3(BJ)": [-38.0, -30.1, -24.5], "r²SCAN-D4": [-39.4, -31.3, -25.6], "ωB97M(2)": [-39.8, -31.6, -25.8], "CCSD(T)": [-40.2, -31.9, -26.1]}}}}, "simulated_growth": {"about": "Simulated every 25 °C. Growth is the metal's atoms a nm² in the last cycle, and counts from 0.15. It's unlimited, as in chemical vapour deposition, if it's over 30 or if a dose of the precursor by itself still deposits over a quarter as much after 200 to 1,900 s of it, on the shared steps, which lack any traps or routes that this cycle's add. That deposit may then still be changing, by tenfold or more. What one reactant deposits otherwise is named at about that share, and etching is a net loss of the metal. Such rates assume an endless supply of gas. Self-limited growth needn't be saturated, since the cycle may clear the residues that stop a reactant by itself. A window is where growth is self-limited, the metal's share of the deposit is within 9 at.% of the film's, the precursor doesn't go on depositing with its residues, and no foreign solid is named. One is named only if it's favoured at the end of every dose (in unlimited growth, of the precursor's), among the elements and the incomplete set of compounds, nearly all binary, that were calculated. The face also has to hold over one atom a nm² of each of its foreign elements, even if only in whole ligands, so a solid may be favoured within a window too. Of several, the one that gains most for each of its atoms is named, though another may be more stable. All four functionals put every checked deposition from a halide, a carbonyl or RuO4 too far uphill, by about half of its enthalpy's mean size, so a lack of growth, or etching, may be false even where they agree.", "doubt": "Any metal from the precursor by itself grows at this compound face's rates, though it would soon cover the face, so such growth may be false. The precursor's carbon has no sink in the model's main runs, so any that stays shuts the face, and limits the growth by assumption. A lack of deposition by the precursor alone, or a window's upper end, is therefore no sign that it's stable. In the other limit, if its carbon can also become graphite with no barrier, which may be too easy, the precursor alone first goes on depositing at 450 °C in rev-vdW-DF2. Only bare C atoms and chains become graphite, so any other fragments can jam the face, and delay that by over 100 K. Near or below the simulated amounts of Pt*, DFT's layers rebuild the face or react, so their saturation is unsure, and a real face may go on reacting.", "rev-vdW-DF2": {"°C": [100, 150, 200, 250, 300, 350, 400], "Pt in a cycle": [0, 0, 0.015, 0.12, 0.72, 1.2, 1.7], "Si in a cycle": [0, 0, 0.0076, 0.059, 0.37, 0.66, 0.85], "Pt from the precursor alone, with no sink for its carbon": [0, 0, 0, 0, 0, 0, 0.042], "Pt from the precursor alone, if its residues can form solids, and its carbon graphite, with no barrier": [0, 0, 0, 0, 0, 0, 0.042], "still_changing_in_the_last_cycle": "200 to 225 °C", "earlier_cycles_that_did_grow_where_the_last_doesn't,_if_ten_or_more": {"225 °C": 11, "250 °C": 14}, "C left in broken ligands by its first dose": [0, 0, 0, 0, 0, 0, 0], "at_250_°C_where_the_cycles_give_no_growth": {"left_on_each_nm2": {"Cl*": 5.0, "H*": 4.7, "SiCl3*": 2.8, "Pt(CO)*": 0.12}, "most_limiting_step": "SiCl3* + Cl* → SiCl4*, in the dose and purge of PtCl2(CO)2. Its barrier on the bare face is 2.01 eV. Made ten times faster both ways, it raises the growth a few cycles later from 0.12 to 0.39, the most of 16 tried that pile up no residue. Over the last 20 of 200 more cycles the mean growth is 0.39 with that haste, and 0.12 without."}}, "r²SCAN+rVV10": {"°C": [100, 150, 200, 250, 300, 350, 400], "Pt in a cycle": [0, 0, 0.0065, 0, 0.05, 0.41, 1.2], "Si in a cycle": [0, 0, 0, 0, 0.025, 0.21, 0.63], "Pt from the precursor alone, with no sink for its carbon": [0, 0, 0, 0, 0, 0, 0], "Pt from the precursor alone, if its residues can form solids, and its carbon graphite, with no barrier": [0, 0, 0, 0, 0, 0, 0], "C left in broken ligands by its first dose": [0, 0, 0, 0, 0, 0, 0], "at_300_°C_where_the_cycles_give_no_growth": {"left_on_each_nm2": {"Cl*": 5.1, "H*": 5.0, "SiCl3*": 3.2}, "most_limiting_step": "SiCl3* + Cl* → SiCl4*, in the dose and purge of PtCl2(CO)2. Its barrier on the bare face is 2.28 eV. Made ten times faster both ways, it raises the growth a few cycles later from 0.05 to 0.22, the most of 17 tried that pile up no residue. Over the last 20 of 200 more cycles the mean growth is 0.22 with that haste, and 0.05 without."}}, "optB88-vdW": {"°C": [100, 150, 200, 250, 300, 350, 400], "Pt in a cycle": [0, 0, 0.011, 0.12, 0.82, 1.4, 2.6], "Si in a cycle": [0, 0, 0.0054, 0.058, 0.42, 0.74, 1.3], "Pt from the precursor alone, with no sink for its carbon": [0, 0, 0, 0, 0, -0.011, 0.03], "Pt from the precursor alone, if its residues can form solids, and its carbon graphite, with no barrier": [0, 0, 0, 0, 0, -0.011, 0.03], "still_changing_in_the_last_cycle": "200 °C", "earlier_cycles_that_did_grow_where_the_last_doesn't,_if_ten_or_more": {"250 °C": 24}, "C left in broken ligands by its first dose": [0, 0, 0, 0, 0, 0, 0], "at_250_°C_where_the_cycles_give_no_growth": {"left_on_each_nm2": {"Cl*": 5.0, "H*": 4.9, "SiCl3*": 3.0, "Pt(CO)*": 0.098}, "most_limiting_step": "SiCl3* + Cl* → SiCl4*, in the dose and purge of PtCl2(CO)2. Its barrier on the bare face is 1.99 eV. Made ten times faster both ways, it raises the growth a few cycles later from 0.12 to 0.52, the most of 16 tried that pile up no residue. Over the last 20 of 200 more cycles the mean growth is 0.52 with that haste, and 0.12 without."}}, "RPBE": {"outcomes": {"50 to 300 °C": "no growth of PtSi", "325 to 375 °C": "self-limited growth, off the film's composition", "400 °C": "no growth of PtSi", "425 to 525 °C": "self-limited growth, off the film's composition", "550 to 650 °C": "unlimited growth, off the film's composition"}, "°C": [100, 150, 200, 250, 300, 350, 400], "Pt in a cycle": [0, 0, 0, 0, 0, 0.22, 0.13], "Si in a cycle": [-0.0091, 0, 0, 0, 0, 0, 0], "Pt from the precursor alone, with no sink for its carbon": [0, 0, 0, 0, 0, 0, 0], "Pt from the precursor alone, if its residues can form solids, and its carbon graphite, with no barrier": [0, 0, 0, 0, 0, 0, 0], "where_the_film_loses_almost_only_Si,_which_can't_last": "75 to 100 °C", "C left in broken ligands by its first dose": [0, 0, 0, 0, 0, 0, 0], "at_300_°C_where_the_cycles_give_no_growth": {"left_on_each_nm2": {"Pt*": 8.6, "Pt(CO)*": 3.6, "H*": 3.3, "Cl*": 2.0}, "most_limiting_step": "The face is still slowly filling with Cl, of which the doses remove less than they bring."}}, "rev-vdW-DF2, if every adsorbate crowds every other": {"50 to 425 °C": "no growth of PtSi", "450 to 650 °C": "unlimited growth, off the film's composition"}, "rev-vdW-DF2, if a metal atom can join or leave the film with one halogen, as at a kink": {"50 to 250 °C": "no growth of PtSi", "275 to 500 °C": "self-limited growth, off the film's composition", "525 °C": "unlimited growth, off the film's composition", "550 to 650 °C": "unlimited growth, off the film's composition; a dose converts or removes nearly all of the main solid within reach, so the amounts may depend on that assumed depth"}}, "one_simulated_cycle": {"about": "Cycle 7 of rev-vdW-DF2's simulation at 350 °C, on each nm². Only the largest amounts are given.", "doses": [{"dose": "PtCl2(CO)2", "gases_given_off_less_taken_up": {"CO(g)": 2.5, "PtCl2(CO)2(g)": -1.2, "SiCl4(g)": 0.51, "HCl(g)": 0.4, "H2(g)": 0.017}, "left_after_its_purge": {"Cl*": 5.1, "Pt*": 1.6}, "change_in_solids": {"Pt2Si(s)": 0.3, "Pt6Si5(s)": -0.14, "PtSi(s)": -0.093}}, {"dose": "Si2Cl6", "gases_given_off_less_taken_up": {"SiCl4(g)": 4.4, "Si2Cl6(g)": -4.0, "SiCl2(g)": 1.6, "HCl(g)": 0.01, "SiHCl3(g)": 0.0083}, "left_after_its_purge": {"Cl*": 5.1, "SiCl3*": 0.97}, "change_in_solids": {"Pt2Si(s)": 0.6, "Pt6Si5(s)": 0.06, "PtSi(s)": 0.036}}, {"dose": "H2", "gases_given_off_less_taken_up": {"H2(g)": -0.92, "HCl(g)": 0.77, "SiHCl3(g)": 0.61, "SiCl2(g)": 0.069, "SiCl4(g)": 0.055}, "left_after_its_purge": {"Cl*": 5.0, "H*": 0.45}, "change_in_solids": {"Pt2Si(s)": -0.34, "Pt6Si5(s)": 0.1, "PtSi(s)": 0.069}}]}, "simulated_window_up_to_400_°C": {"rev-vdW-DF2": "none", "r²SCAN+rVV10": "none", "optB88-vdW": "none", "RPBE": "none", "agreement": "No functional has one.", "rev-vdW-DF2, if every adsorbate crowds every other": "none", "rev-vdW-DF2, if a metal atom can join or leave the film with one halogen, as at a kink": "none", "self-limited growth, without the window's other conditions": {"rev-vdW-DF2": "275 to 400 °C", "r²SCAN+rVV10": "325 to 400 °C", "optB88-vdW": "275 to 400 °C", "RPBE": "325 to 375 °C"}}}